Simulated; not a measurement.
{"formula": "BaCuB2O5", "space_group": "C2", "property": "band gap and magnetic moments under pressure", "method": {"name": "r²SCAN, from cells of slightly less and more volume with the shape and atoms relaxed, at 0 K", "program": "dft", "known_error": "In our tests of r²SCAN on nine mostly stiff crystals without moments, the gap's dE/d ln V was on average 1.0 eV from the measured one and its dE/dP 7 meV per GPa, though a soft crystal's error per GPa can be many times that, and those tests say nothing of a magnet's slopes."}, "notes": ["The remaining notes are on the crystal's structure and ground state.", "r²SCAN can choose the wrong magnetic order, or give one to a crystal that really has none."], "caution": "Some of these results are doubtful; see the notes after them.", "structure": {"cell": {"a": 6.471, "b": 9.158, "c": 4.019, "beta": 96.2}, "sites": [["Ba", "2a", 0, 0, 0], ["Cu", "2b", 0, 0.5893, 0.5], ["B", "4c", 0.1796, 0.3042, 0.4052], ["O", "2b", 0, 0.2341, 0.5], ["O", "4c", 0.1865, 0.7243, 0.7557], ["O", "4c", 0.2157, 0.4481, 0.4711]], "relaxed_in": "r²SCAN", "starting_structure": "a measured one from the Crystallography Open Database"}, "values": {"gap_slope_with_pressure_meV_per_GPa": 7.8, "gap_slope_with_log_volume_eV": -0.44, "least_direct_gap_slope_with_log_volume_eV": -0.04, "log_moment_slope_with_log_volume": 0.07, "hydrostatic_bulk_modulus_GPa": 55.6}, "ground_state": {"method": "r²SCAN", "program": "dft", "energy_above_hull_meV_per_atom": 23, "band_gap_eV": 1.59, "magnetic_order": "ferromagnetic", "kind_of_order_is_decided_in_this_method": false}, "notes_on_the_results": {"notes": ["With 2% less and more volume (steps of 0.02 in ln V), and the shape and atoms relaxed, in the same magnetic order, the pressure changes by +1.15 and −1.07 GPa, which is a bulk modulus of 55.6 GPa. Each 1% of volume changes a by 0.04%, b by 0.16% and c by 0.80%, and the angles too.", "The r²SCAN gap changes by +9 meV when squeezed and by −9 meV when stretched, so dE/d ln V is −0.44 eV and dE/dP is 7.8 meV per GPa.", "The least direct gap changes by +1 meV when squeezed and by −1 meV when stretched, so its dE/d ln V is −0.04 eV and its dE/dP is 0.6 meV per GPa.", "The integral of the spin density's size, which is 0.12 μB per atom, changes by −0.14% when squeezed and by +0.14% when stretched, so d ln m/d ln V is 0.07. The net moment doesn't change.", "A slope of under 1 eV in the volume is within the method's error, so even its sign is unsure.", "The remaining notes are on the crystal's structure and ground state.", "The magnetic order is undecided, since the lowest states are too close to rank with confidence.", "The gap depends on the order: in r²SCAN and on the same k-points, another state, with opposed spins and no net moment, has a gap that is 0.06 eV wider.", "Without a U, the gap in r²SCAN of a compound with moments on an open d shell can be several times too narrow."]}, "run_times": {"this_property": ["r²SCAN relaxation in a fixed cell, 7 runs (9 atoms, 324 k-points, spin-polarised): from 16 s (1 step) to 42 s (5 steps) on 16 vCPUs (AMD EPYC), summing to 3.4 min.", "r²SCAN single point with band energies, 3 runs (9 atoms, 324 k-points, spin-polarised): from 18 s to 27 s (both of those: bands at 93 k-points) on 16 vCPUs (AMD EPYC), summing to 65 s.", "Together these used 72 vCPU-minutes."]}}